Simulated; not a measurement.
{"formula": "Ca2SiO4", "space_group": "P2_1/c", "property": "point defect", "of": {"defect": "P on Si's site"}, "method": {"name": "HSE06 supercell at one k-point, with the atoms held where r²SCAN left them after a search in PBEsol, and corrected for its size", "program": "VASP 6.6.1, with our DFT code for the band gap and the permittivities, and pydefect 0.10.1 for the correction", "known_error": "Twenty donors' levels were 0.13 eV from measured ones on average, but the eight deeper than 0.1 eV were 0.3 off and the worst 1.2."}, "notes": ["Charges from +1 to −1 were calculated, in a supercell of 112 atoms whose images lie 11.5 Å apart. There, at one mean-value k-point, away from Γ, VASP relaxed ten defect structures with PBEsol, and then, with r²SCAN, the best at each charge that the defect held. A relaxation stops, often at its first step in the second functional, once it is predicted to gain under 4 meV more in the first or 8 meV in the second, and that gain is counted. One that runs out of steps may have up to 50 meV left. The size correction (after Kumagai and Oba) uses a static permittivity of 11.0 to 13.6 by axis.", "Only the nearest neighbours are listed, so longer bonds may be left out.", "The remaining notes are on the crystal's structure and ground state.", "A real form can lie above another if it is made at high pressure or temperature. DFT can also misrank two forms, as r²SCAN puts rutile above anatase, and hcp Co above bcc.", "The gap in r²SCAN is typically 20 to 30% too narrow, by our tests."], "caution": "Some of these results are doubtful; see the notes after them.", "values": {"host_band_gap_eV": 6.64, "stable_charges": null, "transition_levels": [{"charges": "+1/-1", "above_valence_band_eV": null, "below_conduction_band_eV": null}]}, "structure": {"cell": {"a": 5.505, "b": 6.738, "c": 10.387, "beta": 117.03}, "sites": [["Ca", "4e", 0.017, 0.0023, 0.2985], ["Ca", "4e", 0.2952, 0.6562, 0.5688], ["Si", "4e", 0.3494, 0.2184, 0.5817], ["O", "4e", 0.1499, 0.1679, 0.1375], ["O", "4e", 0.2752, 0.1704, 0.9271], ["O", "4e", 0.2755, 0.5138, 0.0583], ["O", "4e", 0.3287, 0.7501, 0.3066]], "relaxed_in": "r²SCAN", "starting_structure": "a measured one from the Crystallography Open Database"}, "ground_state": {"method": "r²SCAN", "program": "our DFT code", "energy_above_hull_meV_per_atom": 14, "magnetic_order": "none"}, "notes_on_the_results": {"notes": ["VASP then ran HSE06 on two of the defect's structures and on the perfect cell, with the atoms held. Those are the states that were stable in r²SCAN or might become so, and the hybrid hasn't tested any other charge. The valence-band top is the perfect cell's highest level, moved by r²SCAN's step from its k-point to the true top, and the gap of 6.6 eV is HSE06's by our DFT code.", "As the Fermi level rises through the gap, the defect's charge seems to go from +1 to −1. (+1/−1) isn't settled: at a charge of 0, the search for a trapped electron found only one that has at most a quarter of its orbital on any one atom, and whose depth this method can't give. Such a carrier can still be a small polaron that one atom shares with its neighbours. By r²SCAN or r²SCAN+rVV10, with the self-interaction taken out, most that we examined had over two thirds of their orbital on seven atoms. Whatever that state's energy, the charges +1 and −1 cross 5.09 eV above the valence-band top and 1.55 eV below the conduction-band bottom, so the donor level is at least that deep. The charge of −1 may not be stable at all, since the state at a charge of 0 may lie lower.", "Counting from the valence-band top, the study from r²SCAN's energies, in the same gap, has (+1/−1) unsettled at 5.00 eV.", "At a charge of +1, it has 4 O at 1.52 to 1.56 Å, where Si had 4 O at 1.61 to 1.65 Å. At a charge of −1, it has 3 O at 1.57 to 1.62 Å, where Si had 4 O at 1.61 to 1.65 Å (of which 1 O is now 2.97 Å away), and lies 0.9 Å off the site.", "HSE06 often makes so wide a gap too narrow, by a few tenths of an eV or, in the widest, by over 2 eV, so levels may lie further from one edge or both than is given, and one just inside the true gap may be missed.", "The remaining notes are on the crystal's structure and ground state.", "The crystal lies 14 meV per atom above another structure of this formula, a measured one (COD 9014595) in space group Pnma."]}, "run_times": {"this_property": ["Our DFT code, r²SCAN single point (28 atoms, 30 k-points): 12 s on 4 vCPUs (AMD EPYC).", "Our DFT code, HSE06 single point (28 atoms, 18 k-points): 55 s on 16 vCPUs (AMD EPYC).", "Our DFT code, r²SCAN single point with band energies (28 atoms, 72 k-points, bands at 4 k-points): 8 s on 16 vCPUs (AMD EPYC).", "Our DFT code, r²SCAN DFPT Γ-point phonons, permittivity and Born charges with their ground state (28 atoms, 30 k-points, further k-points of its own for the field's response): 61 s on 16 vCPUs (AMD EPYC).", "pydefect, finite-size charge corrections, 17 runs: 2 to 5 s each on 4 vCPUs, summing to 44 s.", "Its runs, timed or not, include those on the perfect crystal, and the semilocal search for the defect's structures."]}}